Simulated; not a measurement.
{"formula": "Rb2InSbI6", "space_group": "R3", "property": "orbital make-up of the electronic states", "method": {"name": "r²SCAN+rVV10, with Löwdin's projections of the states", "program": "our DFT code", "known_error": "In our tests on 61 crystals, our DFT code and VASP agreed within 0.05 eV on a centre and 1 point on a share nine times in ten, but another choice of orbitals often changes a share by 10 to 60% of itself, and typically moves a centre by 0.1 eV, or by 0.3 for an early metal's d and 0.7 for a metal's p."}, "notes": ["Our DFT code projects the states on free atoms' orbitals, made orthogonal by Löwdin's method, and our own script averages over energy, so counts and shares are approximate.", "A shell's centre is the mean energy of the middle 80% of its filled states, over all its element's atoms, and its marks are the means around their 10% and 90% points. Its count includes its share of the bonds, so a formally empty shell has one too.", "Energies are from the valence-band top, and states are counted down to −17 eV. A shell may have gaps between its marks, so its centre is a mean and needn't be a level. Weight in a distant band can pull a mark far out, and the centre too.", "The shares of the highest filled and the lowest empty state are means over any states that are degenerate with them. Those within 0.3 eV can differ, since a flatter band nearby can outweigh that state.", "The rest of the states lies in shells that aren't named, such as most elements' outer s, or in no orbital, as between the atoms. Most metals' empty p shells aren't projected on, so their neighbours' counts and shares take in part of that weight.", "These states are calculated without spin–orbit coupling, which would split I 5p, In 5p, Rb 4p and Sb 5p, and could mix or swap the make-up of the band edges.", "The remaining notes are on the crystal's structure and ground state.", "With spin–orbit coupling a gap in r²SCAN+rVV10 is usually too narrow, so it needn't be nearer the real one than the gap without."], "caution": "Some of these results are doubtful; see the notes after them.", "structure": {"cell": {"a": 8.698, "c": 20.669}, "sites": [["Rb", "3a", 0, 0, 0], ["Rb", "3a", 0, 0, 0.4951], ["In", "3a", 0, 0, 0.2298], ["Sb", "3a", 0, 0, 0.7282], ["I", "9b", 0.0112, 0.4301, 0.4764], ["I", "9b", 0.0979, 0.7467, 0.3104]], "relaxed_in": "r²SCAN+rVV10", "starting_structure": "a calculated one from the Alexandria database"}, "values": {"filled_shells": {"Rb 4p": {"electrons_per_atom": 6.0, "centre_eV": -12.14, "lower_mark_eV": -12.2, "upper_mark_eV": -12.1}, "In 5s": {"electrons_per_atom": 1.8, "centre_eV": -4.13, "lower_mark_eV": -7.0, "upper_mark_eV": -1.0}, "In 5p": {"electrons_per_atom": 1.2, "centre_eV": null, "lower_mark_eV": null, "upper_mark_eV": -2.7}, "Sb 5s": {"electrons_per_atom": 2.0, "centre_eV": -9.69, "lower_mark_eV": -13.7, "upper_mark_eV": -2.6}, "Sb 5p": {"electrons_per_atom": 2.5, "centre_eV": null, "lower_mark_eV": null, "upper_mark_eV": -2.5}, "I 5p": {"electrons_per_atom": 5.4, "centre_eV": -3.21, "lower_mark_eV": -5.0, "upper_mark_eV": -2.3}}, "shares_within_0.3_eV_of_the_valence_band_top_percent": {"I 5p": 47, "In 5s": 30, "Sb 5s": 7, "Sb 5p": 7, "In 5p": 4, "the rest": 4}, "shares_within_0.3_eV_of_the_conduction_band_bottom_percent": {"Sb 5p": 47, "In 5p": 23, "I 5p": 18, "the rest": 13}, "shares_of_the_highest_filled_state_percent": {"I 5p": 52, "In 5s": 35, "Sb 5s": 8, "Sb 5p": 1, "In 5p": 1, "the rest": 2}, "shares_of_the_lowest_empty_state_percent": {"Sb 5p": 48, "In 5p": 27, "I 5p": 14, "the rest": 12}}, "ground_state": {"method": "r²SCAN+rVV10", "program": "our DFT code", "energy_above_hull_meV_per_atom": 83, "magnetic_order": "none"}, "notes_on_the_results": {"notes": ["Part of In 5p lies far down, among the s bands, which pull its lower mark down to −13.6 eV, and can pull its centre too, which comes out at −5.94 eV, so neither is given as a value.", "Part of Sb 5p lies far down, among the s bands, which pull its lower mark down to −11.3 eV, and can pull its centre too, which comes out at −5.30 eV, so neither is given as a value.", "The highest energy at which Rb 4p holds most of the states is −12.10 eV, and the next band begins 1.80 eV above that.", "At the valence-band top the band is so light that few k-points lie near it, so the shares within 0.3 eV of it may be off by 10 points.", "The remaining notes are on the crystal's structure and ground state.", "In r²SCAN+rVV10, a gap as narrow as this crystal's is often half the real one, or less."]}, "run_times": {"this_property": ["Our DFT code, r²SCAN+rVV10 single point with density of states (10 atoms, 4×4×4 k-mesh, 8×8×8 k-mesh for the density of states): 51 s on 16 vCPUs (Intel Xeon)."]}}